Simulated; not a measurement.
{"formula": "HgInSBr", "space_group": "P3m1", "property": "electric field gradients and quadrupole couplings", "method": {"name": "r²SCAN+rVV10", "program": "dft", "known_error": "These runs use's own PAW data, which differ from the ground state's."}, "notes": ["The gradients are for atoms at rest. Vzz is the tensor's principal value of largest size. A coupling is the size of eQVzz/h, for the isotope's tabulated quadrupole moment Q (Stone, IAEA, INDC(NDS)-0833, 2021).", "Spin–orbit coupling is left out, which can move the gradients at and beside Hg and In. In our tests it moved some heavy elements' by next to nothing, and Bi's in Bi₂Se₃ by over half.", "We haven't compared a gradient at Hg with measurement, so the known error doesn't cover it.", "The remaining notes are on the crystal's structure and ground state.", "The gap in r²SCAN+rVV10 is typically 20 to 30% too narrow, by our tests."], "structure": {"cell": {"a": 3.901, "c": 8.527}, "sites": [["Hg", "1a", 0, 0, 0], ["In", "1a", 0, 0, 0.3107], ["S", "1b", "1/3", "2/3", 0.4432], ["Br", "1c", "2/3", "1/3", 0.7998]], "relaxed_in": "r²SCAN+rVV10", "starting_structure": "a calculated one from the Alexandria database"}, "values": {"sites": {"Hg": {"Vzz_1e21_V_per_m2": -28.7, "asymmetry": 0.0, "Vzz_axis": "along c (towards a neighbouring In)", "isotope": "201Hg", "quadrupole_coupling_size_MHz": 269, "highest_NQR_line_MHz": 134}, "In": {"Vzz_1e21_V_per_m2": -9.99, "asymmetry": 0.0, "isotope": "115In", "quadrupole_coupling_size_MHz": 187, "highest_NQR_line_MHz": 31.1}, "S": {"Vzz_1e21_V_per_m2": -5.54, "asymmetry": 0.0, "isotope": "33S", "quadrupole_coupling_size_MHz": 9.3, "highest_NQR_line_MHz": 4.65}, "Br": {"Vzz_1e21_V_per_m2": 2.5, "asymmetry": 0.0, "isotope": "79Br", "quadrupole_coupling_size_MHz": 18.7, "highest_NQR_line_MHz": 9.33}}}, "ground_state": {"method": "r²SCAN+rVV10", "program": "dft", "energy_above_hull_meV_per_atom": 68, "magnetic_order": "none"}, "run_times": {"this_property": ["r²SCAN+rVV10 single point with electric field gradients (4 atoms, 450 k-points): 23 s on 4 vCPUs (Intel Xeon)."]}}